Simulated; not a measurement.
{"formula": "La4CoRu", "space_group": "P2_1/c", "property": "Mössbauer parameters", "of": {"nucleus": "99Ru"}, "method": {"name": "r²SCAN", "program": "dft", "known_error": "In our tests its isomer shifts missed 11 measured ones by 0.06 mm/s on average, of a range of 1.9."}, "notes": ["The parameters are for atoms at rest. Velocities are for the γ ray of 89.4 keV. The coupling is eQVzz, for the excited level's tabulated quadrupole moment Q of +231 mb (Stone, IAEA, INDC(NDS)-0833, 2021).", "The isomer shift is against Ru metal, from the density at the nucleus by a straight line that is fitted to the measured shifts of 11 sites. Four of those are complex ions, which we calculated in salts of our own choice. We haven't compared this nucleus's calculated couplings with measured ones.", "The remaining notes are on the crystal's structure and ground state.", "r²SCAN puts the magnetic metals Cr, Fe and Co too low in energy beside many of their compounds, so one that has been made can seem unstable, most of all where that element is among its competing phases."], "structure": {"cell": {"a": 7.911, "b": 6.633, "c": 7.892, "beta": 115.65}, "sites": [["La", "4e", 0.1588, 0.2141, 0.3206], ["La", "4e", 0.3336, 0.7107, 0.6513], ["Co", "2a", 0, 0, 0], ["Ru", "2d", 0.5, 0, 0.5]], "relaxed_in": "r²SCAN", "starting_structure": "a calculated one from the Alexandria database"}, "values": {"sites": {"Ru": {"isomer_shift_mm_per_s": 0.36, "quadrupole_coupling_mm_per_s": -0.29, "Vzz_1e21_V_per_m2": -3.76, "asymmetry": 0.73, "Vzz_axis": "at 57° to its shortest bond (to La)"}}}, "ground_state": {"method": "r²SCAN", "program": "dft", "energy_above_hull_meV_per_atom": 74, "magnetic_order": "none"}, "notes_on_the_results": {"notes": ["By Löwdin's projections, Ru's d orbitals hold 7.59 electrons, and dxy + dx²−y² − (dxz + dyz)/2 − dz² is −0.02, with z along the axis of Vzz. These counts move charge from anions to cations, so they compare only between sites with like neighbours, and to about 0.03 electron. A positive imbalance makes Vzz more positive, but uneven p orbitals, which aren't counted, often outweigh it."]}, "run_times": {"this_property": ["r²SCAN single point with electric field gradients, 2 runs (12 atoms): 22 s (240 k-points) and 40 s (512 k-points) on 16 vCPUs (AMD EPYC).", "r²SCAN single point (12 atoms, 240 k-points): 27 s on 16 vCPUs (AMD EPYC).", "Together these used 24 vCPU-minutes."]}}